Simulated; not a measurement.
{"formula": "AgHgSI", "space_group": "Pmma", "property": "band gap under pressure", "method": {"name": "r²SCAN+rVV10, from cells of slightly less and more volume with the shape and atoms relaxed, at 0 K", "program": "dft", "known_error": "In our tests of r²SCAN on nine mostly stiff crystals without moments, the gap's dE/d ln V was on average 1.0 eV from the measured one and its dE/dP 7 meV per GPa, though a soft crystal's error per GPa can be many times that."}, "notes": ["The slopes leave out spin–orbit coupling, which can change them.", "The remaining notes are on the crystal's structure and ground state.", "r²SCAN+rVV10 puts Cu's and Ag's filled d levels too high, so such a compound's gap is typically 0.6 to 1.1 eV too narrow, and can close."], "caution": "Some of these results are doubtful; see the notes after them.", "values": {"gap_slope_with_pressure_meV_per_GPa": null, "gap_slope_with_log_volume_eV": null, "least_direct_gap_slope_with_log_volume_eV": -2.62, "hydrostatic_bulk_modulus_GPa": 27.6}, "structure": {"cell": {"a": 9.77, "b": 4.659, "c": 10.083}, "sites": [["Ag", "4i", 0.0841, 0, 0.2859], ["Hg", "2b", 0, 0.5, 0], ["Hg", "2f", 0.25, 0.5, 0.7357], ["S", "4j", 0.006, 0.5, 0.7617], ["I", "2e", 0.25, 0, 0.0219], ["I", "2e", 0.25, 0, 0.5149]], "relaxed_in": "r²SCAN+rVV10", "starting_structure": "a measured one from the Crystallography Open Database"}, "ground_state": {"method": "r²SCAN+rVV10", "program": "dft", "energy_above_hull_meV_per_atom": 0, "band_gap_eV": 1.66, "band_gap_with_spin_orbit_eV": 1.62, "magnetic_order": "none"}, "notes_on_the_results": {"notes": ["With 2% less and more volume (steps of 0.02 in ln V), and the shape and atoms relaxed, the pressure changes by +0.61 and −0.49 GPa, which is a bulk modulus of 27.6 GPa. Each 1% of volume changes a by 1.07%, b by −0.04% and c by −0.04%.", "The r²SCAN+rVV10 gap changes by −25 meV when squeezed and by −24 meV when stretched. Those make no single slope. The squeezed side alone gives a dE/d ln V of 1.23 eV and the stretched side −1.21, and neither counts as a result.", "The least direct gap changes by +49 meV when squeezed and by −55 meV when stretched, so its dE/d ln V is −2.62 eV and its dE/dP is 95.0 meV per GPa."]}, "run_times": {"this_property": ["r²SCAN+rVV10 relaxation in a fixed cell, 8 runs (16 atoms, 84 k-points): from 15 s (1 step) to 37 s (5 steps) on 16 vCPUs (AMD EPYC), summing to 3.4 min.", "r²SCAN+rVV10 single point with band energies, 3 runs (16 atoms, 24 k-points): from 9 s (bands at 26 k-points) to 20 s (bands at 74 k-points) on 16 vCPUs (AMD EPYC), summing to 43 s.", "Together these used 65 vCPU-minutes."]}}